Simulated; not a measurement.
{"series": "Ions by the loss of OH from MO(OH)2, in the gas", "what_changes": "the central atom, M", "about": "These values are gathered from the members' own records, and the series may have further members that aren't given here. A pair of members is compared in the methods that have both. The methods disagree on it if two put it in opposite orders, each by more than any stated margin, and it's otherwise too close to tell if one is within that margin. Signs are counted likewise. A percentage is null where the mean size is within the margin. Agreement between methods doesn't show that they're right.", "quantities": [{"quantity": "the threshold at 0 K of dissociative attachment, with the electron on what is lost, in eV", "methods_and_checks": ["A threshold is the least energy that an electron has to bring for the parts at rest, with no barrier or resonance calculated, and a negative one means that the step gives out energy. Single points in PySCF, in a triple-zeta basis with diffuse functions (quadruple zeta for CCSD(T)), on ωB97X-D3(BJ) structures, with a shared spin–orbit shift and, unless the value is vertical, zero-point energy. A member may never have been made. Each ion has the lowest form that any start reached. Other isomers weren't searched for, and may lie lower. Thresholds of attachment aren't checked against measurements."], "members": [{"member": "e⁻ + TiO(OH)2 → TiO(OH) + OH⁻", "ωB97M-V": 3.45, "PBE0-D3(BJ)": 3.56, "r²SCAN-D4": 3.71, "B2GP-PLYP-D3(BJ)": 3.68, "CCSD(T)": 3.75}, {"member": "e⁻ + ZrO(OH)2 → ZrO(OH) + OH⁻", "ωB97M-V": 3.61, "PBE0-D3(BJ)": 3.5, "r²SCAN-D4": 3.48, "B2GP-PLYP-D3(BJ)": 3.48, "CCSD(T)": 3.49}, {"member": "e⁻ + HfO(OH)2 → HfO(OH) + OH⁻", "ωB97M-V": 3.52, "PBE0-D3(BJ)": 3.39, "r²SCAN-D4": 3.42, "B2GP-PLYP-D3(BJ)": 3.39, "CCSD(T)": 3.4}, {"member": "e⁻ + VO(OH)2 → VO(OH) + OH⁻", "note": "ωB97M-V is 0.35 eV from CCSD(T) for this value, so the main value is unsure.", "ωB97M-V": 2.86, "PBE0-D3(BJ)": 3.02, "r²SCAN-D4": 3.49, "B2GP-PLYP-D3(BJ)": 3.14, "CCSD(T)": 3.21}, {"member": "e⁻ + NbO(OH)2 → NbO(OH) + OH⁻", "ωB97M-V": 3.63, "PBE0-D3(BJ)": 3.62, "r²SCAN-D4": 3.65, "B2GP-PLYP-D3(BJ)": 3.64, "CCSD(T)": 3.65}, {"member": "e⁻ + TaO(OH)2 → TaO(OH) + OH⁻", "note": "In ωB97M-V, TaO(OH) is a mixture of spins (⟨S²⟩ is 0.28, against 0.00 for a pure singlet), and no energy is corrected for that.", "ωB97M-V": 3.81, "PBE0-D3(BJ)": 3.91, "r²SCAN-D4": 3.98, "B2GP-PLYP-D3(BJ)": 3.87, "CCSD(T)": 3.69}, {"member": "e⁻ + MoO(OH)2 → MoO(OH) + OH⁻", "note": "The singlet of MoO(OH)2 lies too close to its triplet to be sure of its spin.", "ωB97M-V": 2.69, "PBE0-D3(BJ)": 2.7, "r²SCAN-D4": 2.73, "B2GP-PLYP-D3(BJ)": 2.66, "CCSD(T)": 2.58}, {"member": "e⁻ + WO(OH)2 → WO(OH) + OH⁻", "ωB97M-V": 3.66, "PBE0-D3(BJ)": 3.5, "r²SCAN-D4": 3.57, "B2GP-PLYP-D3(BJ)": 3.67, "CCSD(T)": 3.53}, {"member": "e⁻ + MnO(OH)2 → MnO(OH) + OH⁻", "note": "CCSD(T) is unsure, since its triples move it by 0.80 eV for this value. In the reference determinant of CCSD(T), MnO(OH)2 is a mixture of spins (⟨S²⟩ is 4.18, against 3.75 for a pure quartet), which makes CCSD(T) and B2GP-PLYP-D3(BJ) less sure. Its own record has more doubts.", "ωB97M-V": 1.41, "PBE0-D3(BJ)": 1.56, "r²SCAN-D4": 2.18, "B2GP-PLYP-D3(BJ)": 0.92, "CCSD(T)": 1.63}, {"member": "e⁻ + FeO(OH)2 → FeO(OH) + OH⁻", "note": "The double hybrid lies 0.93 eV outside the other functionals' range for this value. Either side may be wrong, as where one determinant describes a species badly. In the reference determinant of B2GP-PLYP-D3(BJ), FeO(OH)2 is a mixture of spins (⟨S²⟩ is 6.60, against 6.00 for a pure quintet), which makes B2GP-PLYP-D3(BJ) less sure. Its own record has more doubts.", "ωB97M-V": 1.09, "PBE0-D3(BJ)": 1.24, "r²SCAN-D4": 1.8, "B2GP-PLYP-D3(BJ)": 0.15, "CCSD(T)": 1.17}, {"member": "e⁻ + RuO(OH)2 → RuO(OH) + OH⁻", "note": "The methods disagree on the spin of RuO(OH)2: the singlet is lower in ωB97M-V, by up to 0.05 eV. The relaxed RuO(OH)2 is taken as the triplet in every method. The methods disagree on the spin of RuO(OH): the quartet is lower in r²SCAN-D4, by up to 0.03 eV. The relaxed RuO(OH) is taken as the doublet in every method.", "ωB97M-V": 1.57, "PBE0-D3(BJ)": 1.92, "r²SCAN-D4": 2.19, "B2GP-PLYP-D3(BJ)": 1.63, "CCSD(T)": 1.53}, {"member": "e⁻ + CoO(OH)2 → CoO(OH) + OH⁻", "note": "The double hybrid lies 0.77 eV outside the other functionals' range for this value. Either side may be wrong, as where one determinant describes a species badly.", "ωB97M-V": 0.36, "PBE0-D3(BJ)": 0.56, "r²SCAN-D4": 1.21, "B2GP-PLYP-D3(BJ)": -0.41, "CCSD(T)": 0.64}, {"member": "e⁻ + RhO(OH)2 → RhO(OH) + OH⁻", "ωB97M-V": 1.15, "PBE0-D3(BJ)": 1.41, "r²SCAN-D4": 1.73, "B2GP-PLYP-D3(BJ)": 1.39, "CCSD(T)": 1.34}, {"member": "e⁻ + IrO(OH)2 → IrO(OH) + OH⁻", "ωB97M-V": 1.25, "PBE0-D3(BJ)": 1.51, "r²SCAN-D4": 1.62, "B2GP-PLYP-D3(BJ)": 1.09, "CCSD(T)": 0.97}, {"member": "e⁻ + PtO(OH)2 → PtO(OH) + OH⁻", "note": "In the reference determinant of CCSD(T), PtO(OH) is a mixture of spins (⟨S²⟩ is 0.99, against 0.75 for a pure doublet), which makes CCSD(T) and B2GP-PLYP-D3(BJ) less sure.", "ωB97M-V": 0.48, "PBE0-D3(BJ)": 0.63, "r²SCAN-D4": 0.71, "B2GP-PLYP-D3(BJ)": 0.91, "CCSD(T)": 0.49}, {"member": "e⁻ + SiO(OH)2 → SiO(OH) + OH⁻", "ωB97M-V": 3.7, "PBE0-D3(BJ)": 3.63, "r²SCAN-D4": 3.57, "B2GP-PLYP-D3(BJ)": 3.62, "CCSD(T)": 3.66}, {"member": "e⁻ + GeO(OH)2 → GeO(OH) + OH⁻", "ωB97M-V": 2.1, "PBE0-D3(BJ)": 2.15, "r²SCAN-D4": 2.1, "B2GP-PLYP-D3(BJ)": 2.37, "CCSD(T)": 2.25}, {"member": "e⁻ + SnO(OH)2 → SnO(OH) + OH⁻", "ωB97M-V": 1.13, "PBE0-D3(BJ)": 1.2, "r²SCAN-D4": 1.25, "B2GP-PLYP-D3(BJ)": 1.28, "CCSD(T)": 1.36}, {"member": "e⁻ + PO(OH)2 → PO(OH) + OH⁻", "ωB97M-V": 0.55, "PBE0-D3(BJ)": 0.92, "r²SCAN-D4": 0.98, "B2GP-PLYP-D3(BJ)": 0.61, "CCSD(T)": 0.55}, {"member": "e⁻ + AsO(OH)2 → AsO(OH) + OH⁻", "ωB97M-V": -0.21, "PBE0-D3(BJ)": 0.05, "r²SCAN-D4": 0.06, "B2GP-PLYP-D3(BJ)": -0.36, "CCSD(T)": -0.28}, {"member": "e⁻ + SbO(OH)2 → SbO(OH) + OH⁻", "ωB97M-V": 0.22, "PBE0-D3(BJ)": 0.34, "r²SCAN-D4": 0.29, "B2GP-PLYP-D3(BJ)": -0.06, "CCSD(T)": -0.01}, {"member": "e⁻ + SeO(OH)2 → SeO(OH) + OH⁻", "ωB97M-V": 1.13, "PBE0-D3(BJ)": 1.18, "r²SCAN-D4": 1.14, "B2GP-PLYP-D3(BJ)": 1.06, "CCSD(T)": 1.15}, {"member": "e⁻ + TeO(OH)2 → TeO(OH) + OH⁻", "ωB97M-V": 1.45, "PBE0-D3(BJ)": 1.48, "r²SCAN-D4": 1.45, "B2GP-PLYP-D3(BJ)": 1.4, "CCSD(T)": 1.49}], "agreement": {"margin": 0.05, "all methods": {"on_each_member's_sign": {"agree": 20, "disagree": 3}, "on_each_pair's_order": {"agree": 206, "disagree": 33, "too_close_to_tell": 14}}, "PBE0-D3(BJ) against ωB97M-V": {"on_each_member's_sign": {"agree": 22, "disagree": 0, "too_close_to_tell": 1}, "on_each_pair's_order": {"agree": 237, "disagree": 3, "too_close_to_tell": 13}, "mean_difference": 0.103, "mean_absolute_difference_as_percent_of_the_mean_size": 7.4, "mean_absolute_difference_in_changes_between_members_as_percent_of_their_mean_size": 10.9}, "r²SCAN-D4 against ωB97M-V": {"on_each_member's_sign": {"agree": 22, "disagree": 1}, "on_each_pair's_order": {"agree": 222, "disagree": 18, "too_close_to_tell": 13}, "mean_difference": 0.248, "mean_absolute_difference_as_percent_of_the_mean_size": 14.7, "mean_absolute_difference_in_changes_between_members_as_percent_of_their_mean_size": 23.3}, "B2GP-PLYP-D3(BJ) against ωB97M-V": {"on_each_member's_sign": {"agree": 21, "disagree": 2}, "on_each_pair's_order": {"agree": 223, "disagree": 13, "too_close_to_tell": 17}, "mean_difference": -0.0643, "mean_absolute_difference_as_percent_of_the_mean_size": 11.3, "mean_absolute_difference_in_changes_between_members_as_percent_of_their_mean_size": 22.3}, "CCSD(T) against ωB97M-V": {"on_each_member's_sign": {"agree": 22, "disagree": 0, "too_close_to_tell": 1}, "on_each_pair's_order": {"agree": 226, "disagree": 13, "too_close_to_tell": 14}, "mean_difference": 0.0274, "mean_absolute_difference_as_percent_of_the_mean_size": 7.0, "mean_absolute_difference_in_changes_between_members_as_percent_of_their_mean_size": 12.9}}}, {"quantity": "the threshold at 0 K of dissociative ionisation, in eV", "methods_and_checks": ["A threshold is the least energy that an electron has to bring for the parts at rest, with no barrier or resonance calculated, and a negative one means that the step gives out energy. Single points in PySCF, in a triple-zeta basis with diffuse functions (quadruple zeta for CCSD(T)), on ωB97X-D3(BJ) structures, with a shared spin–orbit shift and, unless the value is vertical, zero-point energy. A member may never have been made. Each ion has the lowest form that any start reached. Other isomers weren't searched for, and may lie lower. The check that follows covers only the members that are marked as within it. On 16 measured thresholds of dissociative ionisation (of halomethanes, three hydrides and three carbonyls), ωB97M-V is off by a mean of 0.25 eV (2.1%), which passes the limit of 3% that was set beforehand, as do its trends."], "members": [{"member": "e⁻ + TiO(OH)2 → TiO(OH)⁺ + OH + 2 e⁻", "ωB97M-V": 12.38, "PBE0-D3(BJ)": 12.29, "r²SCAN-D4": 12.29, "B2GP-PLYP-D3(BJ)": 12.27, "CCSD(T)": 12.45}, {"member": "e⁻ + ZrO(OH)2 → ZrO(OH)⁺ + OH + 2 e⁻", "ωB97M-V": 11.93, "PBE0-D3(BJ)": 11.79, "r²SCAN-D4": 11.79, "B2GP-PLYP-D3(BJ)": 11.89, "CCSD(T)": 11.96}, {"member": "e⁻ + HfO(OH)2 → HfO(OH)⁺ + OH + 2 e⁻", "ωB97M-V": 12.45, "PBE0-D3(BJ)": 12.27, "r²SCAN-D4": 12.34, "B2GP-PLYP-D3(BJ)": 12.39, "CCSD(T)": 12.41}, {"member": "e⁻ + VO(OH)2 → VO(OH)⁺ + OH + 2 e⁻", "note": "In r²SCAN-D4, VO(OH)⁺ slid away from the electronic state that it started in.", "ωB97M-V": 12.73, "PBE0-D3(BJ)": 12.71, "r²SCAN-D4": 12.85, "B2GP-PLYP-D3(BJ)": 12.69, "CCSD(T)": 12.92}, {"member": "e⁻ + NbO(OH)2 → NbO(OH)⁺ + OH + 2 e⁻", "ωB97M-V": 12.63, "PBE0-D3(BJ)": 12.54, "r²SCAN-D4": 12.59, "B2GP-PLYP-D3(BJ)": 12.59, "CCSD(T)": 12.69}, {"member": "e⁻ + TaO(OH)2 → TaO(OH)⁺ + OH + 2 e⁻", "ωB97M-V": 13.16, "PBE0-D3(BJ)": 13.0, "r²SCAN-D4": 13.05, "B2GP-PLYP-D3(BJ)": 13.04, "CCSD(T)": 13.1}, {"member": "e⁻ + MoO(OH)2 → MoO(OH)⁺ + OH + 2 e⁻", "note": "The singlet of MoO(OH)2 lies too close to its triplet to be sure of its spin.", "ωB97M-V": 12.25, "PBE0-D3(BJ)": 12.26, "r²SCAN-D4": 12.41, "B2GP-PLYP-D3(BJ)": 12.25, "CCSD(T)": 12.36}, {"member": "e⁻ + WO(OH)2 → WO(OH)⁺ + OH + 2 e⁻", "ωB97M-V": 13.45, "PBE0-D3(BJ)": 13.18, "r²SCAN-D4": 13.2, "B2GP-PLYP-D3(BJ)": 13.36, "CCSD(T)": 13.41}, {"member": "e⁻ + MnO(OH)2 → MnO(OH)⁺ + OH + 2 e⁻", "note": "In the reference determinant of CCSD(T), MnO(OH)2 is a mixture of spins (⟨S²⟩ is 4.18, against 3.75 for a pure quartet), which makes CCSD(T) and B2GP-PLYP-D3(BJ) less sure. In ωB97M-V, MnO(OH)⁺ is a mixture of spins (⟨S²⟩ is 4.38, against 3.75 for a pure quartet), and no energy is corrected for that.", "ωB97M-V": 12.6, "PBE0-D3(BJ)": 12.54, "r²SCAN-D4": 12.71, "B2GP-PLYP-D3(BJ)": 12.32, "CCSD(T)": 12.77}, {"member": "e⁻ + FeO(OH)2 → FeO(OH)⁺ + OH + 2 e⁻", "note": "In the reference determinant of B2GP-PLYP-D3(BJ), FeO(OH)2 is a mixture of spins (⟨S²⟩ is 6.60, against 6.00 for a pure quintet), which makes B2GP-PLYP-D3(BJ) less sure. In the reference determinant of CCSD(T), FeO(OH)⁺ is a mixture of spins (⟨S²⟩ is 6.53, against 6.00 for a pure quintet), which makes CCSD(T) and B2GP-PLYP-D3(BJ) less sure. Its own record has more doubts.", "ωB97M-V": 12.55, "PBE0-D3(BJ)": 12.49, "r²SCAN-D4": 12.6, "B2GP-PLYP-D3(BJ)": 12.47, "CCSD(T)": 12.63}, {"member": "e⁻ + RuO(OH)2 → RuO(OH)⁺ + OH + 2 e⁻", "note": "The methods disagree on the spin of RuO(OH)2: the singlet is lower in ωB97M-V, by up to 0.05 eV. The relaxed RuO(OH)2 is taken as the triplet in every method.", "ωB97M-V": 11.65, "PBE0-D3(BJ)": 11.91, "r²SCAN-D4": 12.25, "B2GP-PLYP-D3(BJ)": 11.57, "CCSD(T)": 11.67}, {"member": "e⁻ + CoO(OH)2 → CoO(OH)⁺ + OH + 2 e⁻", "note": "ωB97M-V is 0.59 eV from CCSD(T) for this value, so the main value is unsure. CCSD(T) is unsure, since its triples move it by 0.78 eV for this value. Its own record has more doubts.", "ωB97M-V": 12.51, "PBE0-D3(BJ)": 12.48, "r²SCAN-D4": 13.11, "B2GP-PLYP-D3(BJ)": 12.29, "CCSD(T)": 13.1}, {"member": "e⁻ + RhO(OH)2 → RhO(OH)⁺ + OH + 2 e⁻", "note": "In the reference determinant of CCSD(T), RhO(OH)⁺ is a mixture of spins (⟨S²⟩ is 0.93, against 0.75 for a pure doublet), which makes CCSD(T) and B2GP-PLYP-D3(BJ) less sure.", "ωB97M-V": 12.26, "PBE0-D3(BJ)": 12.35, "r²SCAN-D4": 12.6, "B2GP-PLYP-D3(BJ)": 12.75, "CCSD(T)": 12.48}, {"member": "e⁻ + IrO(OH)2 → IrO(OH)⁺ + OH + 2 e⁻", "ωB97M-V": 12.62, "PBE0-D3(BJ)": 12.71, "r²SCAN-D4": 12.9, "B2GP-PLYP-D3(BJ)": 12.51, "CCSD(T)": 12.5}, {"member": "e⁻ + PtO(OH)2 → PtO(OH)⁺ + OH + 2 e⁻", "note": "ωB97M-V is 0.39 eV from CCSD(T) for this value, so the main value is unsure.", "ωB97M-V": 12.14, "PBE0-D3(BJ)": 12.1, "r²SCAN-D4": 12.04, "B2GP-PLYP-D3(BJ)": 11.7, "CCSD(T)": 11.75}, {"member": "e⁻ + SiO(OH)2 → SiO(OH)⁺ + OH + 2 e⁻", "ωB97M-V": 14.5, "PBE0-D3(BJ)": 14.48, "r²SCAN-D4": 14.46, "B2GP-PLYP-D3(BJ)": 14.44, "CCSD(T)": 14.52}, {"member": "e⁻ + GeO(OH)2 → GeO(OH)⁺ + OH + 2 e⁻", "ωB97M-V": 13.22, "PBE0-D3(BJ)": 13.15, "r²SCAN-D4": 13.16, "B2GP-PLYP-D3(BJ)": 13.15, "CCSD(T)": 13.26}, {"member": "e⁻ + SnO(OH)2 → SnO(OH)⁺ (rearranged) + OH + 2 e⁻", "note": "SnO(OH)⁺ has 1 new O–O contact at a bonding distance (1.47 Å). So this value isn't comparable with an intact ion's.", "ωB97M-V": 11.58, "PBE0-D3(BJ)": 11.57, "r²SCAN-D4": 11.77, "B2GP-PLYP-D3(BJ)": 11.83, "CCSD(T)": 11.92}, {"member": "e⁻ + PO(OH)2 → PO(OH)⁺ + OH + 2 e⁻", "ωB97M-V": 13.22, "PBE0-D3(BJ)": 13.29, "r²SCAN-D4": 13.24, "B2GP-PLYP-D3(BJ)": 13.28, "CCSD(T)": 13.31}, {"member": "e⁻ + AsO(OH)2 → AsO(OH)⁺ + OH + 2 e⁻", "ωB97M-V": 11.98, "PBE0-D3(BJ)": 12.04, "r²SCAN-D4": 12.1, "B2GP-PLYP-D3(BJ)": 12.04, "CCSD(T)": 12.19}, {"member": "e⁻ + SbO(OH)2 → SbO(OH)⁺ + OH + 2 e⁻", "ωB97M-V": 11.62, "PBE0-D3(BJ)": 11.56, "r²SCAN-D4": 11.59, "B2GP-PLYP-D3(BJ)": 11.57, "CCSD(T)": 11.67}, {"member": "e⁻ + SeO(OH)2 → SeO(OH)⁺ + OH + 2 e⁻", "ωB97M-V": 11.88, "PBE0-D3(BJ)": 11.89, "r²SCAN-D4": 11.81, "B2GP-PLYP-D3(BJ)": 11.73, "CCSD(T)": 11.84}, {"member": "e⁻ + TeO(OH)2 → TeO(OH)⁺ + OH + 2 e⁻", "ωB97M-V": 11.94, "PBE0-D3(BJ)": 11.88, "r²SCAN-D4": 11.82, "B2GP-PLYP-D3(BJ)": 11.73, "CCSD(T)": 11.87}], "agreement": {"margin": 0.05, "all methods": {"on_each_member's_sign": {"agree": 23, "disagree": 0}, "on_each_pair's_order": {"agree": 196, "disagree": 39, "too_close_to_tell": 18}}, "PBE0-D3(BJ) against ωB97M-V": {"on_each_member's_sign": {"agree": 23, "disagree": 0}, "on_each_pair's_order": {"agree": 227, "disagree": 4, "too_close_to_tell": 22}, "mean_difference": -0.0335, "mean_absolute_difference_as_percent_of_the_mean_size": 0.7, "mean_absolute_difference_in_changes_between_members_as_percent_of_their_mean_size": 15.6}, "r²SCAN-D4 against ωB97M-V": {"on_each_member's_sign": {"agree": 23, "disagree": 0}, "on_each_pair's_order": {"agree": 212, "disagree": 15, "too_close_to_tell": 26}, "mean_difference": 0.0622, "mean_absolute_difference_as_percent_of_the_mean_size": 1.3, "mean_absolute_difference_in_changes_between_members_as_percent_of_their_mean_size": 31.6}, "B2GP-PLYP-D3(BJ) against ωB97M-V": {"on_each_member's_sign": {"agree": 23, "disagree": 0}, "on_each_pair's_order": {"agree": 215, "disagree": 16, "too_close_to_tell": 22}, "mean_difference": -0.0604, "mean_absolute_difference_as_percent_of_the_mean_size": 1.1, "mean_absolute_difference_in_changes_between_members_as_percent_of_their_mean_size": 23.6}, "CCSD(T) against ωB97M-V": {"on_each_member's_sign": {"agree": 23, "disagree": 0}, "on_each_pair's_order": {"agree": 218, "disagree": 13, "too_close_to_tell": 22}, "mean_difference": 0.0665, "mean_absolute_difference_as_percent_of_the_mean_size": 1.1, "mean_absolute_difference_in_changes_between_members_as_percent_of_their_mean_size": 25.5}}}, {"quantity": "the threshold at 0 K of dissociative attachment, with the electron on what remains, in eV", "methods_and_checks": ["A threshold is the least energy that an electron has to bring for the parts at rest, with no barrier or resonance calculated, and a negative one means that the step gives out energy. Single points in PySCF, in a triple-zeta basis with diffuse functions (quadruple zeta for CCSD(T)), on ωB97X-D3(BJ) structures, with a shared spin–orbit shift and, unless the value is vertical, zero-point energy. A member may never have been made. Each ion has the lowest form that any start reached. Other isomers weren't searched for, and may lie lower. Thresholds of attachment aren't checked against measurements."], "members": [{"member": "e⁻ + TiO(OH)2 → TiO(OH)⁻ + OH", "note": "The singlet of TiO(OH)⁻ lies too close to its triplet to be sure of its spin.", "ωB97M-V": 4.11, "PBE0-D3(BJ)": 3.97, "r²SCAN-D4": 4.1, "B2GP-PLYP-D3(BJ)": 4.34, "CCSD(T)": 4.33}, {"member": "e⁻ + ZrO(OH)2 → ZrO(OH)⁻ + OH", "ωB97M-V": 4.09, "PBE0-D3(BJ)": 4.0, "r²SCAN-D4": 4.13, "B2GP-PLYP-D3(BJ)": 4.03, "CCSD(T)": 3.82}, {"member": "e⁻ + HfO(OH)2 → HfO(OH)⁻ + OH", "ωB97M-V": 3.63, "PBE0-D3(BJ)": 3.55, "r²SCAN-D4": 3.74, "B2GP-PLYP-D3(BJ)": 3.61, "CCSD(T)": 3.43}, {"member": "e⁻ + VO(OH)2 → VO(OH)⁻ + OH", "note": "CCSD(T) is unsure, since its triples move it by 0.62 eV for this value.", "ωB97M-V": 3.36, "PBE0-D3(BJ)": 3.24, "r²SCAN-D4": 3.6, "B2GP-PLYP-D3(BJ)": 3.69, "CCSD(T)": 3.67}, {"member": "e⁻ + NbO(OH)2 → NbO(OH)⁻ + OH", "note": "The doublet of NbO(OH)⁻ lies too close to its quartet to be sure of its spin.", "ωB97M-V": 4.27, "PBE0-D3(BJ)": 4.1, "r²SCAN-D4": 4.21, "B2GP-PLYP-D3(BJ)": 4.39, "CCSD(T)": 4.3}, {"member": "e⁻ + TaO(OH)2 → TaO(OH)⁻ + OH", "ωB97M-V": 4.32, "PBE0-D3(BJ)": 4.36, "r²SCAN-D4": 4.45, "B2GP-PLYP-D3(BJ)": 4.41, "CCSD(T)": 4.27}, {"member": "e⁻ + MoO(OH)2 → MoO(OH)⁻ + OH", "note": "The singlet of MoO(OH)2 lies too close to its triplet to be sure of its spin.", "ωB97M-V": 3.33, "PBE0-D3(BJ)": 3.45, "r²SCAN-D4": 3.57, "B2GP-PLYP-D3(BJ)": 3.42, "CCSD(T)": 3.3}, {"member": "e⁻ + WO(OH)2 → WO(OH)⁻ + OH", "note": "The methods disagree on the spin of WO(OH)⁻: the singlet is lower in r²SCAN-D4, by up to 0.05 eV. The relaxed WO(OH)⁻ is taken as the triplet in every method.", "ωB97M-V": 3.82, "PBE0-D3(BJ)": 3.83, "r²SCAN-D4": 4.07, "B2GP-PLYP-D3(BJ)": 3.98, "CCSD(T)": 3.83}, {"member": "e⁻ + MnO(OH)2 → MnO(OH)⁻ + OH", "note": "CCSD(T) is unsure, since its triples move it by 0.70 eV for this value. The double hybrid lies 0.73 eV outside the other functionals' range for this value. Either side may be wrong, as where one determinant describes a species badly. Its own record has more doubts.", "ωB97M-V": 1.17, "PBE0-D3(BJ)": 1.24, "r²SCAN-D4": 1.84, "B2GP-PLYP-D3(BJ)": 0.44, "CCSD(T)": 1.31}, {"member": "e⁻ + FeO(OH)2 → FeO(OH)⁻ + OH", "note": "ωB97M-V is 0.47 eV from CCSD(T) for this value, so the main value is unsure. The double hybrid lies 0.71 eV outside the other functionals' range for this value. Either side may be wrong, as where one determinant describes a species badly. Its own record has more doubts.", "ωB97M-V": 0.58, "PBE0-D3(BJ)": 0.84, "r²SCAN-D4": 1.48, "B2GP-PLYP-D3(BJ)": -0.13, "CCSD(T)": 1.05}, {"member": "e⁻ + RuO(OH)2 → RuO(OH)⁻ + OH", "note": "The methods disagree on the spin of RuO(OH)2: the singlet is lower in ωB97M-V, by up to 0.05 eV. The relaxed RuO(OH)2 is taken as the triplet in every method. The methods disagree on the spin of RuO(OH)⁻: the quintet is lower in PBE0-D3(BJ), by up to 0.03 eV. The relaxed RuO(OH)⁻ is taken as the singlet in every method. Its own record has more doubts.", "ωB97M-V": 1.72, "PBE0-D3(BJ)": 2.0, "r²SCAN-D4": 2.23, "B2GP-PLYP-D3(BJ)": 1.74, "CCSD(T)": 1.54}, {"member": "e⁻ + CoO(OH)2 → CoO(OH)⁻ + OH", "note": "ωB97M-V is 0.48 eV from CCSD(T) for this value, so the main value is unsure.", "ωB97M-V": -0.42, "PBE0-D3(BJ)": -0.08, "r²SCAN-D4": 0.65, "B2GP-PLYP-D3(BJ)": -0.82, "CCSD(T)": 0.06}, {"member": "e⁻ + RhO(OH)2 → RhO(OH)⁻ + OH", "note": "ωB97M-V is 0.37 eV from CCSD(T) for this value, so the main value is unsure.", "ωB97M-V": 0.51, "PBE0-D3(BJ)": 0.77, "r²SCAN-D4": 1.27, "B2GP-PLYP-D3(BJ)": 0.9, "CCSD(T)": 0.88}, {"member": "e⁻ + IrO(OH)2 → IrO(OH)⁻ + OH", "ωB97M-V": 0.99, "PBE0-D3(BJ)": 1.13, "r²SCAN-D4": 1.34, "B2GP-PLYP-D3(BJ)": 1.03, "CCSD(T)": 0.87}, {"member": "e⁻ + PtO(OH)2 → PtO(OH)⁻ + OH", "ωB97M-V": -0.69, "PBE0-D3(BJ)": -0.59, "r²SCAN-D4": -0.35, "B2GP-PLYP-D3(BJ)": -0.33, "CCSD(T)": -0.52}, {"member": "e⁻ + SiO(OH)2 → SiO(OH)⁻ + OH", "ωB97M-V": 2.78, "PBE0-D3(BJ)": 2.78, "r²SCAN-D4": 2.86, "B2GP-PLYP-D3(BJ)": 2.87, "CCSD(T)": 2.83}, {"member": "e⁻ + GeO(OH)2 → GeO(OH)⁻ + OH", "ωB97M-V": 0.84, "PBE0-D3(BJ)": 0.91, "r²SCAN-D4": 0.92, "B2GP-PLYP-D3(BJ)": 0.93, "CCSD(T)": 0.98}, {"member": "e⁻ + SnO(OH)2 → SnO(OH)⁻ + OH", "ωB97M-V": 0.12, "PBE0-D3(BJ)": 0.15, "r²SCAN-D4": 0.15, "B2GP-PLYP-D3(BJ)": 0.08, "CCSD(T)": 0.18}, {"member": "e⁻ + PO(OH)2 → PO(OH)⁻ + OH", "ωB97M-V": 2.01, "PBE0-D3(BJ)": 2.06, "r²SCAN-D4": 2.13, "B2GP-PLYP-D3(BJ)": 2.05, "CCSD(T)": 2.05}, {"member": "e⁻ + AsO(OH)2 → AsO(OH)⁻ + OH", "ωB97M-V": 0.6, "PBE0-D3(BJ)": 0.64, "r²SCAN-D4": 0.68, "B2GP-PLYP-D3(BJ)": 0.51, "CCSD(T)": 0.64}, {"member": "e⁻ + SbO(OH)2 → SbO(OH)⁻ + OH", "ωB97M-V": 0.59, "PBE0-D3(BJ)": 0.55, "r²SCAN-D4": 0.54, "B2GP-PLYP-D3(BJ)": 0.43, "CCSD(T)": 0.5}, {"member": "e⁻ + SeO(OH)2 → SeO(OH)⁻ + OH", "ωB97M-V": 1.41, "PBE0-D3(BJ)": 1.44, "r²SCAN-D4": 1.47, "B2GP-PLYP-D3(BJ)": 1.39, "CCSD(T)": 1.45}, {"member": "e⁻ + TeO(OH)2 → TeO(OH)⁻ + OH", "ωB97M-V": 1.47, "PBE0-D3(BJ)": 1.47, "r²SCAN-D4": 1.55, "B2GP-PLYP-D3(BJ)": 1.5, "CCSD(T)": 1.57}], "agreement": {"margin": 0.05, "all methods": {"on_each_member's_sign": {"agree": 21, "disagree": 2}, "on_each_pair's_order": {"agree": 218, "disagree": 23, "too_close_to_tell": 12}}, "PBE0-D3(BJ) against ωB97M-V": {"on_each_member's_sign": {"agree": 23, "disagree": 0}, "on_each_pair's_order": {"agree": 244, "disagree": 2, "too_close_to_tell": 7}, "mean_difference": 0.0522, "mean_absolute_difference_as_percent_of_the_mean_size": 5.3, "mean_absolute_difference_in_changes_between_members_as_percent_of_their_mean_size": 8.2}, "r²SCAN-D4 against ωB97M-V": {"on_each_member's_sign": {"agree": 22, "disagree": 1}, "on_each_pair's_order": {"agree": 234, "disagree": 10, "too_close_to_tell": 9}, "mean_difference": 0.262, "mean_absolute_difference_as_percent_of_the_mean_size": 13.4, "mean_absolute_difference_in_changes_between_members_as_percent_of_their_mean_size": 17.5}, "B2GP-PLYP-D3(BJ) against ωB97M-V": {"on_each_member's_sign": {"agree": 22, "disagree": 1}, "on_each_pair's_order": {"agree": 233, "disagree": 10, "too_close_to_tell": 10}, "mean_difference": -0.00652, "mean_absolute_difference_as_percent_of_the_mean_size": 9.2, "mean_absolute_difference_in_changes_between_members_as_percent_of_their_mean_size": 15.6}, "CCSD(T) against ωB97M-V": {"on_each_member's_sign": {"agree": 22, "disagree": 1}, "on_each_pair's_order": {"agree": 236, "disagree": 7, "too_close_to_tell": 10}, "mean_difference": 0.0752, "mean_absolute_difference_as_percent_of_the_mean_size": 7.7, "mean_absolute_difference_in_changes_between_members_as_percent_of_their_mean_size": 11.9}}}]}